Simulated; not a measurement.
{"title": "Selective deposition: binding and first reactions of pyridine on AlN(0001), with NH₂ on three in four of the top Al atoms and NH₃ on the rest", "notation": "py is pyridine.", "series": [{"series": "Selective deposition: pyridine on each surface", "what_changes": "the surface"}, {"series": "Selective deposition: each inhibitor on AlN(0001), with NH₂ on three in four of the top Al atoms and NH₃ on the rest", "what_changes": "the inhibitor"}], "method": {"slab": "The slab was cut from the bulk crystal, with 4 bilayers, and H on three in four of the back's N atoms, which fills its bands. The lowest 2 bilayers and those H are held. The best arrangements from annealing with the learned potential PET-MAD-S were at most 0.01 eV lower in DFT. For this record DFT relaxed all but the 57 held atoms of the slab's 144 (Al₄₈N₆₀H₃₆), in a periodic cell of 10.75 by 10.75 Å at 120° (1.00 nm²) that is 30 Å high.", "dft": "Plane-wave PAW DFT, with a cutoff of 510 eV (around which the plane waves fade out), the Γ point alone, Gaussian smearing of 0.01 eV and a dipole correction. Each gas is one molecule in a box, at the same cutoff. Structures were converged on r²SCAN+rVV10's own forces, to 0.03 eV/Å unless a doubt says otherwise, by our optimiser, in which a learned potential only chooses the next point. Each energy is then a single point with a search for lower electronic states, magnetic ones included. The values in HSE06-D3(BJ), optB88-vdW, rev-vdW-DF2 and ωB97M-V are such single points on r²SCAN+rVV10's structures, and not those methods' own minima or saddles.", "search_for_poses": "Poses of the whole molecule were proposed by the learned potential PET-MAD-S 1.6.0 and another learned potential, from 240 starts and by brief heating. DFT relaxed 6 of the lowest. The bound state is the lowest that stayed whole, of those and of the reactions' own starts, and a lower one may exist.", "search_for_reactions": "None of the sorts of reaction that we search suits this molecule and face, so only its binding was calculated. That doesn't show that it can't react.", "states": "All of these are r²SCAN+rVV10's, unless a key names another method. An atom's number is its place in the cell, and a bonded neighbour is any atom within about 1.3 times the sum of the covalent radii, which at a saddle can be a mere contact. An imaginary wavenumber is from DFT's curvature along a direction that the optimiser's model gave, so its size is a lower limit. A slab's gap and edges are those of the whole thin slab at its k-points, surface states and underside included, so they aren't the material's own. Where a molecule has no bound empty level, its LUMO is a state of its box. The dipole is the whole cell's, and is positive where its positive end is on top. Positions are those of the molecule and the atoms that hold it, with the vacuum along +z."}, "known_errors": ["This method's transition states missed our check against measurements: r²SCAN+rVV10 put 18 of 19, mostly of small molecules on silicon and metals, lower against the gas than experiments do, and was off by 0.38 eV on average (76% of their mean size, or 3.7 decades in a rate at 250 °C), and rev-vdW-DF2 by 0.30 eV (59%). A second check judged r²SCAN+rVV10's mean errors by pass marks that we fixed beforehand. Its measurements are mostly of small molecules, and its desorptions mostly of weakly bound ones, near 200 K. The 55 free-energy barriers to desorption from metals were 22% off, mostly too high, which passes, but is no better than guessing one value for all (rev-vdW-DF2 was 30% off, mostly too low, and misses). Without Au and Ag r²SCAN+rVV10's error is 32%, which would miss. The 31 on bare oxides and graphite were 18% off, which passes (rev-vdW-DF2 was 29% off, and misses). The 20 prefactors of desorption were 1.5 decades off, mostly too high, which only just passes, but is no better than guessing one value for all. The 16 free-energy barriers to a first reaction on metals were 26% off, mostly too low, which misses (rev-vdW-DF2 was 26% off, mostly too low, and misses). The 14 free-energy barriers to a layer's decomposition on metals were 51% off, mostly too high, which misses, and is no better than guessing one value for all (rev-vdW-DF2 was 50% off, and misses). The worst was four times too high, in a perfect layer that left its fragments no free site, and 3 more layers gave no value. The 10 chances that a precursor reacts at a collision were 4.2 decades off, too high in 8, which misses, and is no better than guessing one value for all (rev-vdW-DF2 was 4.0 decades off, too high in 8, and misses). About half of those references are our estimates from the dose that saturates a face, whereas the calculation is for its best site. The 12 chances that H₂ or CH₄ reacts at a collision with a metal were 1.6 decades off, too high in 12, which passes (rev-vdW-DF2 was 1.0 decades off, too high in 10, and passes). The 43 full layers' densities were 27% off, which misses. On metals the outcome was right for 42 of 43 molecules that react on heating, and 18 of 27 that leave whole, which misses. Another 5 of its slowest cases hadn't ended. No rate was checked for a precursor of Mo, Ru or Hf, on a native oxide, or for any precursor on a layer.", "In r²SCAN+rVV10, 39 bound states moved by 0.02 eV on average (1% of the binding), and by 0.2 eV at most. The tops of 34 fastest reactions moved by 0.11 eV (11% of the barrier): four were lower by 0.1 to 0.5 eV, and three were higher, the worst by 0.8 and 1.2 eV. Once a slower reaction's top fell by 0.5 eV, which made it the fastest. Both searches share their potentials and their rules for sites, so they can miss the same path.", "Outside the rates, energies are electronic ones, extrapolated to no smearing, with no zero-point, thermal or entropy terms and no spin–orbit coupling. They hold for this slab and coverage, and the slab's size wasn't varied for this case.", "The face is one ideal slab, without steps, defects or impurities other than any that its description names, and it carries one such molecule in each cell.", "These are calculated steps on ideal slabs, and no forecast of whether or where a film grows, even where the methods agree. A rule that we built on such steps called 22 of 50 published cases of selective deposition rightly (44%), where always saying “no selectivity” gets 25."], "doubts": ["Some of these results are doubtful; see the notes after them."], "binding": {"value": {"quantity": "adsorption energy, which is negative where it binds. With its sign turned it's the barrier to desorption, if none lies in the way of adsorption", "eV": {"r²SCAN+rVV10": -0.53, "HSE06-D3(BJ)": -0.52, "optB88-vdW": -0.6, "rev-vdW-DF2": -0.44, "ωB97M-V": -0.6}, "agreement": "The slab's 5 methods with dispersion agree on the sign, and span 0.16 eV, or 30% of r²SCAN+rVV10's value."}, "relaxed_poses_above_the_lowest_in_r²SCAN+rVV10_eV": "0.00, 0.02, 0.04, 0.04, 0.05, 0.05. These are the relaxations' own energies, before any search for a lower magnetic state.", "held_by": "no bond or hydrogen bond, going by distances", "shortest_distances_Å": {"its N to the face's H": 2.64}, "states": {"the surface alone": {"bonded_neighbours_Å": {"H123": "N122 1.02", "H127": "N126 1.01"}, "bader_charges_e": {"H123": 0.43, "H127": 0.34}, "gap_eV": {"r²SCAN+rVV10": 2.89, "HSE06-D3(BJ)": 3.47}, "band_edges_from_the_vacuum_eV": {"r²SCAN+rVV10": {"highest_filled": -5.23, "lowest_empty": -2.35}, "HSE06-D3(BJ)": {"highest_filled": -5.87, "lowest_empty": -2.41}}, "dipole_e_Å": -0.86}, "the free molecule": {"bonded_neighbours_Å": {"C147": "H153 1.09, N148 1.33, C146 1.39", "N148": "C147 1.33, C149 1.33"}, "bader_charges_e": {"C147": 0.58, "N148": -1.24}, "homo_lumo_gap_eV": {"r²SCAN+rVV10": 4.56, "HSE06-D3(BJ)": 5.78}}, "the bound molecule": {"bonded_neighbours_Å": {"H123": "N122 1.02", "H127": "N126 1.01", "C147": "H153 1.09, N148 1.34, C146 1.39", "N148": "C149 1.33, C147 1.34"}, "bader_charges_e": {"H123": 0.42, "H127": 0.36, "C147": 0.56, "N148": -1.25, "sum over the atoms from the gas": 0.01}, "gap_eV": {"r²SCAN+rVV10": 2.83, "HSE06-D3(BJ)": 3.41}, "dipole_e_Å": -0.92}}, "vibrations": {"method": "r²SCAN+rVV10, harmonic, with imaginary wavenumbers written as negative", "moving_atoms": "C5H5N", "zero_point_energy_less_the_reactants_eV": 0.02, "wavenumbers_per_cm": [3186, 3177, 3163, 3134, 3130, 1617, 1608, 1509, 1466, 1381, 1311, 1238, 1170, 1091, 1077, 1050, 1017, 1009, 1001, 959, 899, 767, 721, 667, 612, 412, 381, 92, 82, 66, 38, 25, 24]}, "positions_Å": "N122 4.52 1.45 16.89; H123 4.57 2.39 17.29; N126 4.53 4.55 16.94; H127 3.77 4.18 17.50; C145 5.10 0.55 20.20; C146 5.78 1.75 20.10; C147 5.05 2.92 19.92; N148 3.71 2.95 19.84; C149 3.07 1.78 19.96; C150 3.71 0.56 20.13; H151 5.64 -0.39 20.32; H152 6.86 1.79 20.13; H153 5.56 3.87 19.82; H154 1.99 1.83 19.89; H155 3.13 -0.35 20.20"}, "rates": {"about": "Rates are by transition-state theory, from each named method's energies on r²SCAN+rVV10's structures, with a value for each temperature. The spread is the range of the methods' logarithms. rev-vdW-DF2 and optB88-vdW are close kin, so their agreement shows little. Gases are ideal, with their translation, rigid rotation, symmetry number and spin. Calculated vibrations are r²SCAN+rVV10's harmonic ones, of the whole molecule and of the surface's light atoms that it engages. A small imaginary one counts as real, and any under 50 cm⁻¹ is raised to that. Every site is taken to cover 0.2 nm², to match the calculated one, to ignore its neighbours and to trap each molecule that strikes it while it's empty. Desorption follows from that by detailed balance. “At once” marks a constant over kT/h, about 10¹³ s⁻¹, where this theory fails and no spread is given. Tunnelling, other conformers and a weakly bound molecule's free gliding are left out, so the spread isn't the whole error. These are single steps on an ideal face, and not rates of growth.", "celsius": [150, 250, 350, 450], "gas_pressure_Pa": 10, "log10_collisions_with_a_site_per_second": [4.5, 4.4, 4.4, 4.3], "the_whole_molecule": {"vibrations": "calculated", "entropy_of_adsorption_J_per_mol_K_at_250_C_and_1_bar": -146, "desorption": {"log10_prefactor_per_second_at_250_C": 15.8, "arrhenius_activation_energy_eV_at_250_C": {"r²SCAN+rVV10": 0.42, "rev-vdW-DF2": 0.33, "optB88-vdW": 0.49, "HSE06-D3(BJ)": 0.41, "ωB97M-V": 0.49}, "log10_rate_constant_per_second": {"r²SCAN+rVV10": [10.8, 11.8, 12.4, 12.9], "rev-vdW-DF2": [11.8, 12.6, 13.1, "at once"], "optB88-vdW": [10.0, 11.1, 11.9, 12.4], "HSE06-D3(BJ)": [10.9, 11.9, 12.5, 12.9], "ωB97M-V": [9.9, 11.1, 11.8, 12.3], "spread": [1.9, 1.5, 1.3, null]}}, "log10_share_of_sites_taken_if_it_did_not_react": {"r²SCAN+rVV10": [-6.4, -7.4, -8.0, -8.5], "rev-vdW-DF2": [-7.4, -8.2, -8.7, -9.1], "optB88-vdW": [-5.5, -6.7, -7.5, -8.0], "HSE06-D3(BJ)": [-6.5, -7.5, -8.1, -8.6], "ωB97M-V": [-5.5, -6.7, -7.4, -8.0], "spread": [1.9, 1.5, 1.3, 1.1]}}}, "notes_on_the_results": {"doubts": ["The slab is undoped, so the field of the crystal's spontaneous polarisation isn't screened by carriers. Its lowest empty level lies at its back, which narrows its gap and can take an adsorbate's electron."]}, "run_times": ["placing of the adsorbate's starts, by geometry alone: 4 s on 4 vCPUs (Intel Xeon).", "relaxations with a learned potential, and not DFT, 2 runs (155 atoms): 1 to 50 s each on one shared H100.", "anneals by molecular dynamics, and relaxations with a learned potential, and not DFT (155 atoms): 36 s on one shared H100.", "search for poses with the learned potential PET-MAD-S 1.6.0 and D3 (155 atoms): 2,416 s on 16 vCPUs (AMD EPYC).", "r²SCAN+rVV10 relaxation, with the learned potential PET-MAD choosing the steps, 8 runs (144 to 155 atoms): 28 to 78 s each on 16 vCPUs (AMD EPYC).", "r²SCAN+rVV10 single point, with a search for lower electronic states, 3 runs (144 to 155 atoms): 36 to 63 s each on 16 vCPUs (AMD EPYC).", "r²SCAN+rVV10 relaxation of a molecule in the DFT code, with the learned potential PET-MAD choosing the steps (11 atoms): 20 s on 8 vCPUs (AMD EPYC).", "r²SCAN+rVV10 single point of a molecule in the DFT code, with a search for lower electronic states (11 atoms): 25 s on 8 vCPUs (AMD EPYC).", "r²SCAN+rVV10 force constants by finite differences in the DFT code (155 atoms): 541 s on 16 vCPUs (AMD EPYC).", "r²SCAN+rVV10 force constants by finite differences in the DFT code (11 atoms): 216 s on 8 vCPUs (AMD EPYC).", "rev-vdW-DF2 single point, with a search for lower electronic states, 2 runs (144 to 155 atoms): 29 to 35 s each on 16 vCPUs (AMD EPYC).", "optB88-vdW single point, with a search for lower electronic states, 2 runs (144 to 155 atoms): 31 to 44 s each on 16 vCPUs (AMD EPYC).", "HSE06-D3(BJ) single point, with a search for lower electronic states, 2 runs (144 to 155 atoms): 14 s each on one H100.", "ωB97M-V single point, with a search for lower electronic states, 2 runs (144 to 155 atoms): 26 to 29 s each on one H200.", "rev-vdW-DF2 single point of a molecule in the DFT code, with a search for lower electronic states (11 atoms): 17 s on 8 vCPUs (AMD EPYC).", "optB88-vdW single point of a molecule in the DFT code, with a search for lower electronic states (11 atoms): 18 s on 8 vCPUs (AMD EPYC).", "HSE06-D3(BJ) single point of a molecule in the DFT code, with a search for lower electronic states (11 atoms): 16 s on 8 vCPUs (AMD EPYC).", "ωB97M-V single point of a molecule in the DFT code, with a search for lower electronic states (11 atoms): 44 s on 8 vCPUs (AMD EPYC)."]}